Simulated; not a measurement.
{"material": "ZrO2, as a (111) film at -3% biaxial strain", "series": ["Fluorite oxides, in a cell of 32 formula units, as a (111) film at -3% strain: the host changes", "ZrO2, in a cell of 32 formula units, as a film at -3% strain: the film's plane changes", "ZrO2, in a cell of 32 formula units, as a (111) film: the strain changes"], "method": "Plane-wave PAW DFT in our DFT code, with static nuclei, in a neutral periodic cell of 32 formula units, Zr32O64. Structures were searched with the learned potential PET-MAD, which also proposed the steps, and relaxed on r²SCAN+rVV10's forces at the k-point (¼, ¼, ¼). Values in r²SCAN, PBEsol and LDA are each relaxed again in that functional, on its own lattice, and HSE06's are single points on the r²SCAN+rVV10 structures. Energies, gaps and charges are taken on four k-points that include Γ, after a search for lower electronic states, which also tries spin in the main method, and in the others if the gap is narrow. A gap is between the last filled and the first empty level there, a defect's included. The smooth cutoff is centred at 570 eV, or 510 eV in HSE06. The film is a bulk cell with no surfaces, whose plane is held at this strain from the same composition's stress-free polar phase (positive is tensile). It can stretch and shear out of that plane. The polar phase's long axis is a, its polar and spacer layers alternate along b, and its polar axis is c. Space groups are those of the pure oxides. The starting state was tested for a plateau by relaxing its atoms further, towards 0.001 eV/Å, and then its cell if they moved, and any fall of over 0.5 meV per formula unit was kept. The reversed states and any minimum on a route weren't tested so. Coordinations are Hoppe's effective ones, with their weighted bond lengths. Uniform reversal is a climbing elastic band on which the rows of anions along c are held in step, as is the ions' net shift along a and b. The atoms are otherwise free. A barrier is its top over the starting state. That top wasn't tested for a second unstable direction, so a lower way may lie beside it. The polarisation is half the charge that a reversal moves along c, by Berry phases. Those phases, and the images' and the reversed state's energies, are at (¼, ¼, ¼). The steepest slope is the field along c at which the band's own path would run downhill throughout. Nothing is relaxed in a field, so it only estimates the intrinsic coercive field. Real films switch by nuclei and moving walls, at lower fields. The free path holds no atoms, and its barrier depends on the cell's size. It was searched with PET-MAD, on which its way between the saddles rests. The other methods have only the saddle that is highest in the main one.", "known_errors": ["The checks against measurements give mean differences, for r²SCAN+rVV10 unless another method is named. Our marks were set beforehand. A value's is in brackets, and changes between compositions or stresses have to be within 50% of their size, with 80% going the right way.", "The polarisation by the tetragonal route, against spontaneous ones inferred from Y-doped HfO2 films: 12% off on 3 values (mark 20%). This met our marks.", "That polarisation, against √3 times the remanent one of (111) HfO2 films with Ce, Y or Zr: 2.1 times as large on 5 values (mark 20%); the changes are 46% off; 2 of 2 go the right way. This missed our marks. A remanent value counts only the part of a film that is polar and switches.", "The steepest slope of a uniform reversal's energy against its polarisation, on the route where it's least, against the coercive fields along c of (111) HfO2 films with Ce, Y or Zr: 7.7 times as large on 5 values (mark 50%). This missed our marks. Films switch by nuclei and moving walls.", "Barriers have no measured values. Other dopants weren't checked, nor the effects of vacancies or strain.", "VASP's r²SCAN+rVV10 differs by 4% on 22 barriers (of 74 meV per formula unit on average).", "In undoped crystals, on 24 barriers (of 106 meV per formula unit on average), the differences from the RPA are 5% for r²SCAN+rVV10, 7% for r²SCAN, 5% for PBEsol, 9% for LDA and 12% for HSE06.", "The free path is searched twice, the second time harder, and the lower sound one is kept. ", "Our DFT code warns that the Berry phases' mesh is coarse, but 2×2×4 k-points changed 15 polarisations by 0.3% at most.", "Another quasi-random arrangement of the dopants changed 48 uniform barriers by 11% on average, and 37 meV per formula unit at most."], "doubts": ["Some of these results are doubtful; see the notes after them."], "starting_state": {"r²SCAN+rVV10": {"a_b_c_A": [5.199, 5.01, 5.034], "angles_deg": [87.7, 87.9, 87.9], "volume_per_cation_site_A3": 32.71, "by_element": {"Zr": {"coordination": 6.7, "bond_A": 2.124, "bader_charge_e": 2.68}, "O": {"coordination": 3.4, "bond_A": 2.123, "bader_charge_e": -1.34}}, "mean_anion_shifts_from_fluorite_A": {"tetragonal_along_a": 0.352, "polar_along_c": 0.31, "antipolar_along_c": 0.302}, "mean_stress_in_the_plane_GPa": -13.3}, "gap_eV": {"r²SCAN+rVV10": 4.46, "HSE06": 5.58}}, "uniform_reversal": {"by the tetragonal structure": {"motion": "The threefold oxygens go back through their fluorite sites, and the same layers end polar.", "barrier_meV_per_formula_unit": {"r²SCAN+rVV10": 23.6, "r²SCAN": 18.8, "PBEsol": 21.7, "LDA": 22.8, "HSE06": 15.5}, "HSE06_along_the_band": {"about": "The r²SCAN+rVV10 top is image 9, where the start is 0. HSE06 was run on each inner image whose r²SCAN+rVV10 energy over the start is positive and exceeds 80% of HSE06's at that top, and its highest counts as its top. Its own path wasn't relaxed.", "energy_by_image_meV_per_formula_unit": {"2": 9.7, "3": 15.5, "9": 15.4, "10": 9.7}}, "polarisation_uC_per_cm2": {"r²SCAN+rVV10": 60.2, "r²SCAN": 57.9, "PBEsol": 60.5, "LDA": 62.5}, "steepest_slope_as_a_field_there_and_back_MV_per_cm": {"r²SCAN+rVV10": [10.1, 10.1], "r²SCAN": [11.4, 11.4], "PBEsol": [10.7, 10.7], "LDA": [11.5, 11.5]}, "reversed_state's_energy_meV_per_formula_unit": {"r²SCAN+rVV10": 0.0, "r²SCAN": 0.0, "PBEsol": 0.0, "LDA": 0.0}, "r²SCAN+rVV10": {"tetragonal_minimum": "a distorted one, in which only 0% of the Hf and Zr that could have eight bonds keep them", "note": "A structure on the way lies below both polar states, so they're only metastable against it.", "polarisation_normal_to_the_film_uC_per_cm2": 36.3, "anions'_mean_travel_against_the_cations_A": 0.62, "effective_charge_of_an_anion_over_that_travel_e": -1.98, "images": {"charge_switched_uC_per_cm2": [0.0, 8.4, 17.0, 25.6, 38.1, 51.6, 60.2, 68.8, 82.2, 94.6, 103.3, 111.9, 120.3], "energy_meV_per_formula_unit": [0.0, 6.6, 18.4, 23.8, 12.1, -13.9, -23.9, -13.8, 12.1, 23.8, 18.4, 6.6, 0.0], "largest_force_left_eV_per_A": 0.04}}, "top": {"r²SCAN+rVV10": {"a_b_c_A": [5.226, 5.041, 5.074], "angles_deg": [86.9, 87.2, 87.3], "volume_per_cation_site_A3": 33.3, "by_element": {"Zr": {"coordination": 6.4, "bond_A": 2.117, "bader_charge_e": 2.69}, "O": {"coordination": 3.2, "bond_A": 2.118, "bader_charge_e": -1.34}}, "mean_anion_shifts_from_fluorite_A": {"tetragonal_along_a": 0.319, "polar_along_c": -0.173, "antipolar_along_c": -0.147}, "mean_stress_in_the_plane_GPa": -10.5}, "gap_eV": {"r²SCAN+rVV10": 4.56, "HSE06": 5.69}}}, "with the layers changing roles": {"motion": "The spacer layers turn polar as the polar ones turn into spacers. Halfway is the Pbcn structure, or the tetragonal one where the antipolar shift vanishes.", "barrier_meV_per_formula_unit": {"r²SCAN+rVV10": 22.8, "r²SCAN": 18.2, "PBEsol": 20.9, "LDA": 21.8, "HSE06": 14.8}, "HSE06_along_the_band": {"about": "The r²SCAN+rVV10 top is image 10, where the start is 0. HSE06 was run on each inner image whose r²SCAN+rVV10 energy over the start is positive and exceeds 80% of HSE06's at that top, and its highest counts as its top. Its own path wasn't relaxed.", "energy_by_image_meV_per_formula_unit": {"2": 14.8, "10": 14.7}}, "polarisation_uC_per_cm2": {"r²SCAN+rVV10": 60.1, "r²SCAN": 57.9, "PBEsol": 60.5, "LDA": 62.5}, "steepest_slope_as_a_field_there_and_back_MV_per_cm": {"r²SCAN+rVV10": [9.6, 9.6], "r²SCAN": [9.6, 9.7], "PBEsol": [9.5, 9.5], "LDA": [11.2, 11.1]}, "reversed_state's_energy_meV_per_formula_unit": {"r²SCAN+rVV10": 0.0, "r²SCAN": 0.0, "PBEsol": 0.0, "LDA": 0.0}, "antipolar_shift_near_halfway_A": {"r²SCAN+rVV10": 0.0, "r²SCAN": 0.0, "PBEsol": 0.0, "LDA": 0.0}, "r²SCAN+rVV10": {"note": "A structure on the way lies below both polar states, so they're only metastable against it.", "polarisation_normal_to_the_film_uC_per_cm2": 36.3, "anions'_mean_travel_against_the_cations_A": 0.62, "effective_charge_of_an_anion_over_that_travel_e": -1.98, "images": {"charge_switched_uC_per_cm2": [0.0, 11.8, 25.4, 37.9, 49.1, 57.3, 60.1, 63.0, 71.2, 82.6, 95.0, 108.6, 120.3], "energy_meV_per_formula_unit": [0.0, 11.1, 23.0, 11.5, -9.8, -21.7, -23.5, -21.7, -9.8, 11.8, 23.0, 10.9, 0.0], "largest_force_left_eV_per_A": 0.05}}, "top": {"r²SCAN+rVV10": {"a_b_c_A": [5.224, 5.041, 5.075], "angles_deg": [86.9, 87.2, 87.3], "volume_per_cation_site_A3": 33.29, "by_element": {"Zr": {"coordination": 6.4, "bond_A": 2.117, "bader_charge_e": 2.69}, "O": {"coordination": 3.2, "bond_A": 2.118, "bader_charge_e": -1.34}}, "mean_anion_shifts_from_fluorite_A": {"tetragonal_along_a": 0.318, "polar_along_c": -0.175, "antipolar_along_c": 0.148}, "mean_stress_in_the_plane_GPa": -10.5}, "gap_eV": {"r²SCAN+rVV10": 4.55, "HSE06": 5.68}}}, "across the cation planes": {"motion": "The threefold oxygens go on through a plane of cations, by the Pbcm structure. That moves charge the opposite way to the other two routes.", "barrier_meV_per_formula_unit": {"r²SCAN+rVV10": 98.9, "r²SCAN": 113.3, "PBEsol": 106.4, "LDA": 100.8, "HSE06": 133.9}, "polarisation_uC_per_cm2": {"r²SCAN+rVV10": 63.1, "r²SCAN": 64.7, "PBEsol": 63.4, "LDA": 63.2}, "steepest_slope_as_a_field_there_and_back_MV_per_cm": {"r²SCAN+rVV10": [11.5, 11.5], "r²SCAN": [12.6, 12.6], "PBEsol": [12.4, 12.4], "LDA": [12.0, 12.1]}, "reversed_state's_energy_meV_per_formula_unit": {"r²SCAN+rVV10": 0.0, "r²SCAN": 0.0, "PBEsol": 0.0, "LDA": 0.0}, "r²SCAN+rVV10": {"polarisation_normal_to_the_film_uC_per_cm2": 38.1, "anions'_mean_travel_against_the_cations_A": 0.638, "effective_charge_of_an_anion_over_that_travel_e": -2.02, "images": {"charge_switched_uC_per_cm2": [0.0, 7.9, 18.2, 31.6, 47.0, 63.1, 79.3, 94.6, 108.0, 118.4, 126.2], "energy_meV_per_formula_unit": [0.0, 5.5, 24.4, 55.4, 86.2, 99.2, 86.2, 55.5, 24.4, 5.5, 0.0], "largest_force_left_eV_per_A": 0.04}}, "top": {"r²SCAN+rVV10": {"a_b_c_A": [5.217, 4.987, 4.948], "angles_deg": [88.9, 88.6, 88.0], "volume_per_cation_site_A3": 32.15, "by_element": {"Zr": {"coordination": 6.1, "bond_A": 2.111, "bader_charge_e": 2.67}, "O": {"coordination": 3.0, "bond_A": 2.099, "bader_charge_e": -1.34}}, "mean_anion_shifts_from_fluorite_A": {"tetragonal_along_a": 0.38, "polar_along_c": 0.619, "antipolar_along_c": 0.619}, "mean_stress_in_the_plane_GPa": -9.8}, "gap_eV": {"r²SCAN+rVV10": 4.54, "HSE06": 5.63}}}}, "easiest_uniform_route": {"r²SCAN+rVV10": "with the layers changing roles or by the tetragonal structure (within 2 meV)", "r²SCAN": "with the layers changing roles or by the tetragonal structure (within 2 meV)", "PBEsol": "with the layers changing roles or by the tetragonal structure (within 2 meV)", "LDA": "with the layers changing roles or by the tetragonal structure (within 2 meV)", "HSE06": "with the layers changing roles or by the tetragonal structure (within 2 meV)"}, "lowest_free_path_found": {"search": "PET-MAD relaxed 14 paths, towards 3 reversed states. The one that was kept, by its r²SCAN+rVV10 top, began as the route across the cation planes, taken by single rows of oxygen. It has 4 high summits in PET-MAD, of which r²SCAN+rVV10 refined 2.", "barrier_meV_per_formula_unit": {"r²SCAN+rVV10": 15.6, "r²SCAN": 17.7, "PBEsol": 15.9, "LDA": 16.1}, "PET-MAD": {"deepest_well_on_the_way_under_both_polar_states_meV_per_formula_unit": 22}, "r²SCAN+rVV10": {"barrier_eV_per_cell": 0.5, "barrier_over_the_lowest_uniform_one": 0.68, "rows_of_oxygen_at_the_top": {"under a fifth of the way": 7, "on their way": 1, "over four fifths of the way": 0}}, "top": {"r²SCAN+rVV10": {"a_b_c_A": [5.192, 5.014, 5.04], "angles_deg": [87.6, 87.9, 88.0], "volume_per_cation_site_A3": 32.73, "by_element": {"Zr": {"coordination": 6.7, "bond_A": 2.124, "bader_charge_e": 2.68}, "O": {"coordination": 3.4, "bond_A": 2.121, "bader_charge_e": -1.34}}, "mean_anion_shifts_from_fluorite_A": {"tetragonal_along_a": 0.356, "polar_along_c": 0.371, "antipolar_along_c": 0.368}, "mean_stress_in_the_plane_GPa": -11.8}, "gap_eV": {"r²SCAN+rVV10": 4.49, "HSE06": 5.62}}}, "changes": {"from": "ZrO2, as a (111) film at 0% biaxial strain", "the barrier to uniform reversal by the tetragonal structure, in meV per formula unit": {"r²SCAN+rVV10": -19.1, "r²SCAN": -22.4, "PBEsol": -20.3, "LDA": -17.0, "HSE06": -25.7, "methods_agree_on_the_sign": "yes"}, "the barrier to uniform reversal with the layers changing roles, in meV per formula unit": {"r²SCAN+rVV10": -19.8, "r²SCAN": -22.9, "PBEsol": -21.1, "LDA": -18.0, "HSE06": -26.4, "methods_agree_on_the_sign": "yes"}, "the barrier to uniform reversal across the cation planes, in meV per formula unit": {"r²SCAN+rVV10": -34.1, "r²SCAN": -32.1, "PBEsol": -31.9, "LDA": -36.4, "HSE06": -32.6, "methods_agree_on_the_sign": "yes"}, "the barrier on the lowest free path found, in meV per formula unit": {"r²SCAN+rVV10": -26.8, "r²SCAN": -23.3, "PBEsol": -25.8, "LDA": -23.3, "methods_agree_on_the_sign": "yes", "note": "The two paths lead to different reversed states, by different routes, which the methods can rank differently."}, "the polarisation that reverses by the tetragonal structure, in μC/cm²": {"r²SCAN+rVV10": 6.5, "r²SCAN": 6.2, "PBEsol": 6.0, "LDA": 6.1, "methods_agree_on_the_sign": "yes"}, "the polarisation that reverses across the cation planes, in μC/cm²": {"r²SCAN+rVV10": -3.3, "r²SCAN": -3.1, "PBEsol": -2.8, "LDA": -2.9, "methods_agree_on_the_sign": "yes"}}, "r²SCAN+rVV10_structure_at_the_top_with_the_layers_changing_roles": {"cell_A": [[10.442, 0.257, 0.283], [0.216, 10.075, 0.283], [0.216, 0.257, 10.144]], "fractional_positions": {"Zr": "0.0084 0.9914 0.0305; 0.0084 0.9914 0.5305; 0.9875 0.2536 0.2782; 0.9875 0.2536 0.7782; 0.0084 0.4914 0.0305; 0.0084 0.4914 0.5305; 0.9875 0.7536 0.2782; 0.9875 0.7536 0.7782; 0.2425 0.0014 0.2833; 0.2425 0.0014 0.7833; 0.2618 0.2590 0.0361; 0.2618 0.2590 0.5361; 0.2425 0.5014 0.2833; 0.2425 0.5014 0.7833; 0.2618 0.7590 0.0361; 0.2618 0.7590 0.5361; 0.5084 0.9914 0.0305; 0.5084 0.9914 0.5305; 0.4875 0.2536 0.2782; 0.4875 0.2536 0.7782; 0.5084 0.4914 0.0305; 0.5084 0.4914 0.5305; 0.4875 0.7536 0.2782; 0.4875 0.7536 0.7782; 0.7425 0.0014 0.2833; 0.7425 0.0014 0.7833; 0.7618 0.2590 0.0361; 0.7618 0.2590 0.5361; 0.7425 0.5014 0.2833; 0.7425 0.5014 0.7833; 0.7618 0.7590 0.0361; 0.7618 0.7590 0.5361", "O": "0.1657 0.1055 0.1232; 0.0811 0.1055 0.3752; 0.1657 0.1055 0.6232; 0.0811 0.1055 0.8752; 0.1106 0.3642 0.1556; 0.1442 0.3638 0.4045; 0.1106 0.3642 0.6556; 0.1442 0.3638 0.9045; 0.1657 0.6055 0.1232; 0.0811 0.6055 0.3752; 0.1657 0.6055 0.6232; 0.0811 0.6055 0.8752; 0.1106 0.8642 0.1556; 0.1442 0.8638 0.4045; 0.1106 0.8642 0.6556; 0.1442 0.8638 0.9045; 0.4171 0.1439 0.1273; 0.3283 0.1474 0.3753; 0.4171 0.1439 0.6273; 0.3283 0.1474 0.8753; 0.3583 0.3869 0.1534; 0.3950 0.3878 0.4037; 0.3583 0.3869 0.6534; 0.3950 0.3878 0.9037; 0.4171 0.6439 0.1273; 0.3283 0.6474 0.3753; 0.4171 0.6439 0.6273; 0.3283 0.6474 0.8753; 0.3583 0.8869 0.1534; 0.3950 0.8878 0.4037; 0.3583 0.8869 0.6534; 0.3950 0.8878 0.9037; 0.6657 0.1055 0.1232; 0.5811 0.1055 0.3752; 0.6657 0.1055 0.6232; 0.5811 0.1055 0.8752; 0.6106 0.3642 0.1556; 0.6442 0.3638 0.4045; 0.6106 0.3642 0.6556; 0.6442 0.3638 0.9045; 0.6657 0.6055 0.1232; 0.5811 0.6055 0.3752; 0.6657 0.6055 0.6232; 0.5811 0.6055 0.8752; 0.6106 0.8642 0.1556; 0.6442 0.8638 0.4045; 0.6106 0.8642 0.6556; 0.6442 0.8638 0.9045; 0.9171 0.1439 0.1273; 0.8283 0.1474 0.3753; 0.9171 0.1439 0.6273; 0.8283 0.1474 0.8753; 0.8583 0.3869 0.1534; 0.8950 0.3878 0.4037; 0.8583 0.3869 0.6534; 0.8950 0.3878 0.9038; 0.9171 0.6439 0.1273; 0.8283 0.6474 0.3753; 0.9171 0.6439 0.6273; 0.8283 0.6474 0.8753; 0.8583 0.8869 0.1534; 0.8950 0.8878 0.4037; 0.8583 0.8869 0.6534; 0.8950 0.8878 0.9038"}}, "notes_on_the_results": {"doubts": ["In r²SCAN+rVV10 the band by the tetragonal structure passes through a structure 24 meV per formula unit below both polar states. The barrier that is given counts from the start, and the climb out of that structure is larger.", "In r²SCAN+rVV10 the band with the layers changing roles passes through a structure 24 meV per formula unit below both polar states. The barrier that is given counts from the start, and the climb out of that structure is larger.", "In PET-MAD the free path passes through a structure 22 meV per formula unit below both polar states. The barrier that is given counts from the start, and the climb out of that structure is larger."]}, "run_times": ["tighter r²SCAN+rVV10 relaxations of the phases in our DFT code, 6 runs (96 atoms): 41 to 97 s each on 8 vCPUs (AMD EPYC).", "one route's r²SCAN+rVV10 relaxations and elastic bands in our DFT code, with starts and steps from PET-MAD, 4 runs (96 atoms): 606 to 766 s each on 4 vCPUs (AMD EPYC).", "a search for paths with PET-MAD, and its r²SCAN+rVV10 saddles in our DFT code (96 atoms): 1,542 s on 8 vCPUs (AMD EPYC).", "a search for paths with PET-MAD, and its r²SCAN+rVV10 saddles in our DFT code (96 atoms): 990 s on 16 vCPUs (AMD EPYC).", "r²SCAN+rVV10 single points in our DFT code, with a search for lower electronic states and Bader charges (96 atoms): 505 s on 16 vCPUs (AMD EPYC).", "the phases, bands and saddle relaxed again in r²SCAN, in our DFT code, with steps from PET-MAD (96 atoms): 1,146 s on 8 vCPUs (AMD EPYC).", "tighter r²SCAN relaxations of the phases in our DFT code (96 atoms): 158 s on 8 vCPUs (AMD EPYC).", "r²SCAN single points in our DFT code, with a search for lower electronic states (96 atoms): 195 s on 16 vCPUs (AMD EPYC).", "the phases, bands and saddle relaxed again in PBEsol, in our DFT code, with steps from PET-MAD (96 atoms): 969 s on 8 vCPUs (AMD EPYC).", "tighter PBEsol relaxations of the phases in our DFT code (96 atoms): 127 s on 8 vCPUs (AMD EPYC).", "PBEsol single points in our DFT code, with a search for lower electronic states (96 atoms): 50 s on 16 vCPUs (AMD EPYC).", "the phases, bands and saddle relaxed again in LDA, in our DFT code, with steps from PET-MAD (96 atoms): 1,045 s on 8 vCPUs (AMD EPYC).", "tighter LDA relaxations of the phases in our DFT code (96 atoms): 230 s on 8 vCPUs (AMD EPYC).", "LDA single points in our DFT code, with a search for lower electronic states (96 atoms): 86 s on 16 vCPUs (AMD EPYC).", "HSE06 single points in our DFT code, with a search for lower electronic states (96 atoms): 54 s on one H200.", "r²SCAN+rVV10 single points in our DFT code, with a search for lower electronic states and Berry phases (96 atoms): 820 s on 16 vCPUs (AMD EPYC).", "r²SCAN single points in our DFT code, with a search for lower electronic states and Berry phases (96 atoms): 722 s on 16 vCPUs (AMD EPYC).", "PBEsol single points in our DFT code, with a search for lower electronic states and Berry phases (96 atoms): 172 s on 16 vCPUs (AMD EPYC).", "LDA single points in our DFT code, with a search for lower electronic states and Berry phases (96 atoms): 133 s on 16 vCPUs (AMD EPYC).", "HSE06 single points in our DFT code, with a search for lower electronic states, 2 runs (96 atoms): 17 to 28 s each on one H100."]}